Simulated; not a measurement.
{"material": "amorphous SiO₂/largely crystalline HfO₂ with an oxide layer of 75% Y and 25% W", "family": "dipole layers between amorphous silica and largely crystalline hafnia", "design": {"dopant": "Y", "codopant": "W", "share": 25}, "added_cations_1e14_per_cm2": {"W": 1.81, "Y": 5.44}, "method": "Learned potentials made this structure. NEP89 quenched the two films, and PET-MAD relaxed them, and then, with every mass set to 25 u, melted the middle of the stack at 5000 K, held it at 3200 K for 4.5 ps, cooled it to 1400 K in 9 ps and then to 100 K, and relaxed it. r²SCAN at 500 eV (PAW, Γ point, dipole correction) then relaxed it for up to 12 steps, towards 0.12 eV/Å. Atoms tagged 0 stayed where the potentials put them, and those tagged 2 moved as one body. The undoped stacks' and crystalline oxides' values were calculated beforehand in the DFT code, with the same PAW files. A threshold shift is the vacuum step of a blank, which is the same stack with a layer of HfO₂, less this stack's.", "check_against_measurements": "This method missed its check: for six elements, differences between mean shifts were 0.32 V off, where 0.25 was allowed and predicting no change gives 0.44. That supports a large change's direction, and not its size. The other quantities are unchecked. No measured shift was compared for W. Measured with Y alone, in other stacks: −0.14 V for 0.1 nm of its oxide, and −0.22 V for 0.7 nm (Zheng et al., IEEE Transactions on Electron Devices, 2022).", "limits": "There is no silicon channel, gate metal or fixed charge, and the layer was put at the interface by hand. The potentials have no explicit long-range electrostatics. PET-MAD's energies favour large dipoles more than r²SCAN's do, so it probably exaggerates differences between layers. The slab's free faces can set its gap. The melt's height is fixed by an assumed volume for each oxide, which the added thickness mostly repeats.", "note": "This is one small glass. Its step scatters from glass to glass by 0.6 to 1.2 V, depending on the layer, so only the mean of many is a prediction. A state's shares are as the DFT code divides it among the atoms, and another division would give other shares.", "zero_of_the_shifts": "The blank only adds HfO₂ to HfO₂, which should shift nothing, yet its vacuum step lies 0.26 ± 0.05 V from that of the stack with no layer, for an unknown cause. So the zero of these shifts is unsure by about that much, and those from the blank were mostly more negative than the measured ones.", "threshold_shift_of_all_cells_V": {"mean": -0.401, "standard_error": 0.072, "cells": 128, "mean_from_the_stack_with_no_layer": -0.137}, "r2SCAN": {"vacuum_step_hafnia_less_silica_eV": -1.666, "slab_gap_eV": 3.238, "highest_filled_state_shares": {"O": 0.95, "Si": 0.03, "Hf": 0.01, "Y": 0.01, "W": 0.0}, "lowest_empty_state_shares": {"O": 0.4, "Si": 0.0, "Hf": 0.03, "Y": 0.02, "W": 0.54}, "threshold_shift_V": -0.174, "largest_force_left_eV_per_angstrom": 0.898, "dopants": {"W": {"effective_coordination_number": 4.63, "oxygen_bond_angstrom": 1.847, "share_of_its_oxygens_on_Si": 0.1, "share_of_its_oxygens_on_Hf": 0.5}, "Y": {"effective_coordination_number": 5.65, "oxygen_bond_angstrom": 2.308, "share_of_its_oxygens_on_Si": 0.26, "share_of_its_oxygens_on_Hf": 0.74}}, "Si_O_Si_bridges": 43, "oxygens_on_one_Si": 10, "O_O_bonds": 0}, "structure_from_the_learned_potentials": {"cell_angstrom": [10.5, 10.5, 30.0], "elements": "O Si O Si O O Si Si O Si O Si O O O O Si O O O O Si Si O O O Si O O O O O Si O O O O Si O O O O Si O O Si Si Si O O O Si O O Si O O O O O O Si Si O O O O O Si Si Si Si O Hf O O Hf O O O Hf Hf O O O Hf O Hf O Hf O O Hf O O O O Hf O O O O O Hf Hf O O Hf Hf O O Hf Hf O Hf O O Hf O O O O O O O O Hf O Hf O Hf O O O O O O Hf O O O Hf Hf Hf O O O O O Y O O O O O Y O Y O O Y O W Y Y O W", "tags": "00111000011111000101011110011001010101110110101111110011011000000000001111222222211212111121222212111111212122222222212111122221112212121111211111111111111111111111111", "positions_angstrom": [[10.264, 2.8, 5.576], [2.263, 7.018, 7.12], [0.59, 1.917, 12.57], [8.297, 10.061, 11.044], [4.27, 7.083, 11.03], [3.798, 2.827, 8.365], [10.419, 5.594, 7.615], [8.931, 3.667, 6.084], [3.517, 6.931, 6.117], [5.233, 8.217, 11.694], [4.98, 1.648, 10.3], [3.531, 2.288, 9.874], [7.179, 5.089, 12.621], [5.202, 9.552, 10.773], [2.628, 7.058, 8.7], [5.298, 7.05, 7.941], [6.586, 6.3, 8.533], [10.401, 6.174, 16.521], [7.691, 7.498, 8.598], [8.796, 6.366, 10.724], [1.378, 5.684, 6.937], [9.551, 8.662, 14.513], [0.089, 0.383, 12.495], [9.358, 2.643, 10.207], [0.958, 10.029, 11.489], [4.754, 1.205, 6.424], [3.985, 2.627, 6.76], [7.337, 0.488, 10.154], [1.026, 8.002, 17.99], [5.816, 10.239, 8.394], [1.142, 0.468, 6.206], [4.946, 8.763, 13.178], [9.658, 3.0, 8.646], [2.935, 3.523, 10.77], [2.437, 2.69, 6.212], [0.828, 4.09, 15.337], [10.167, 6.987, 8.392], [7.277, 6.023, 11.325], [0.365, 4.196, 11.536], [7.585, 9.571, 12.372], [7.506, 3.908, 5.298], [2.627, 8.815, 10.4], [5.773, 0.268, 9.914], [3.308, 9.922, 7.516], [8.918, 3.238, 13.021], [5.055, 7.336, 6.354], [1.755, 10.11, 10.08], [9.029, 7.447, 9.517], [6.465, 5.546, 9.97], [9.252, 0.699, 11.672], [9.136, 8.938, 10.186], [1.92, 4.577, 11.524], [1.452, 8.335, 6.612], [1.031, 9.946, 8.612], [2.865, 7.24, 10.267], [2.513, 1.037, 10.005], [5.306, 8.948, 6.13], [1.963, 6.079, 10.948], [6.646, 7.458, 11.661], [5.923, 6.235, 5.488], [10.247, 4.506, 8.798], [1.723, 9.815, 7.191], [6.281, 4.722, 6.059], [6.855, 5.044, 7.549], [4.933, 3.802, 6.131], [8.547, 2.899, 7.467], [9.44, 5.187, 6.394], [0.447, 2.175, 8.061], [0.943, 2.064, 6.491], [4.836, 10.209, 7.088], [10.185, 7.646, 17.193], [9.906, 2.892, 11.786], [6.521, 7.779, 20.381], [1.35, 9.156, 19.51], [0.679, 6.443, 24.638], [0.674, 8.885, 24.7], [9.429, 2.497, 24.277], [2.425, 6.492, 22.68], [4.175, 6.442, 24.637], [2.426, 1.245, 22.696], [2.425, 7.738, 24.269], [0.938, 4.579, 17.37], [7.624, 5.941, 15.827], [9.426, 9.217, 22.887], [5.868, 0.61, 19.42], [5.928, 2.497, 24.278], [3.238, 8.156, 19.965], [5.95, 2.126, 20.595], [8.446, 3.485, 15.682], [2.246, 6.333, 20.472], [5.923, 6.496, 22.679], [2.658, 10.018, 16.473], [0.678, 5.079, 23.162], [2.426, 3.963, 22.88], [7.677, 8.885, 24.702], [0.677, 3.641, 24.696], [7.889, 10.146, 21.116], [9.426, 7.741, 24.27], [8.128, 2.416, 20.489], [10.128, 8.771, 16.03], [0.628, 7.663, 20.632], [6.098, 3.776, 19.41], [3.964, 2.662, 20.297], [9.544, 3.993, 20.382], [4.176, 10.331, 23.178], [0.86, 0.015, 21.138], [9.429, 6.493, 22.683], [6.437, 9.869, 13.955], [7.678, 10.333, 23.18], [5.928, 3.967, 22.883], [7.678, 1.199, 24.655], [2.427, 2.494, 24.278], [0.676, 10.331, 23.179], [9.43, 3.963, 22.878], [7.68, 5.079, 23.159], [0.68, 1.198, 24.654], [4.174, 8.883, 24.698], [9.446, 0.815, 20.556], [4.178, 1.197, 24.653], [3.984, 0.062, 21.111], [4.171, 5.497, 20.909], [7.902, 5.242, 20.96], [0.377, 2.41, 20.415], [5.928, 9.221, 22.89], [7.68, 3.642, 24.693], [5.927, 1.249, 22.696], [5.926, 7.739, 24.269], [5.456, 9.008, 18.162], [5.723, 0.386, 17.303], [0.395, 1.148, 16.672], [4.176, 5.079, 23.161], [2.425, 9.218, 22.887], [9.592, 4.299, 18.417], [9.427, 1.244, 22.697], [9.832, 9.782, 19.34], [7.675, 6.444, 24.633], [2.237, 5.435, 18.682], [2.341, 1.575, 20.613], [0.661, 5.043, 21.044], [2.182, 0.497, 18.889], [4.176, 3.64, 24.694], [7.44, 4.526, 17.198], [5.068, 9.158, 20.053], [6.075, 5.789, 20.234], [2.287, 4.623, 13.131], [6.281, 6.037, 18.237], [2.493, 2.022, 15.212], [3.161, 4.722, 16.158], [5.728, 9.566, 15.814], [8.9, 1.34, 15.617], [7.574, 0.955, 17.179], [4.432, 3.484, 14.071], [9.841, 7.286, 13.796], [8.796, 7.626, 18.096], [2.005, 2.935, 17.903], [8.841, 8.097, 20.45], [5.866, 3.708, 16.522], [6.892, 7.799, 16.819], [4.145, 1.652, 17.291], [10.157, 10.116, 13.882], [4.163, 3.754, 18.053], [6.936, 1.288, 14.292], [2.175, 1.093, 16.944], [6.709, 3.456, 14.062], [9.523, 5.231, 14.469], [7.965, 8.9, 14.904], [2.778, 3.747, 14.702]]}, "structure_after_r2SCAN": {"cell_angstrom": [10.5, 10.5, 30.0], "elements": "O Si O Si O O Si Si O Si O Si O O O O Si O O O O Si Si O O O Si O O O O O Si O O O O Si O O O O Si O O Si Si Si O O O Si O O Si O O O O O O Si Si O O O O O Si Si Si Si O Hf O O Hf O O O Hf Hf O O O Hf O Hf O Hf O O Hf O O O O Hf O O O O O Hf Hf O O Hf Hf O O Hf Hf O Hf O O Hf O O O O O O O O Hf O Hf O Hf O O O O O O Hf O O O Hf Hf Hf O O O O O Y O O O O O Y O Y O O Y O W Y Y O W", "tags": "00111000011111000101011110011001010101110110101111110011011000000000001111222222211212111121222212111111212122222222212111122221112212121111211111111111111111111111111", "positions_angstrom": [[10.264, 2.8, 5.576], [2.263, 7.018, 7.12], [0.888, 1.834, 12.321], [8.411, 10.138, 10.865], [4.319, 7.095, 11.078], [3.798, 2.827, 8.365], [10.419, 5.594, 7.615], [8.931, 3.667, 6.084], [3.517, 6.931, 6.117], [5.349, 8.181, 11.741], [4.934, 1.535, 10.323], [3.543, 2.279, 9.866], [7.712, 4.961, 12.503], [5.506, 9.374, 10.663], [2.628, 7.058, 8.7], [5.298, 7.05, 7.941], [6.586, 6.3, 8.533], [11.334, 6.282, 16.255], [7.691, 7.498, 8.598], [8.863, 6.624, 10.765], [1.378, 5.684, 6.937], [9.972, 8.656, 14.307], [0.314, 0.325, 12.322], [9.463, 2.686, 10.24], [1.06, 9.817, 11.378], [4.754, 1.205, 6.424], [3.985, 2.627, 6.76], [7.389, 0.639, 10.118], [1.844, 8.29, 17.552], [5.816, 10.239, 8.394], [1.142, 0.468, 6.206], [5.081, 8.958, 13.11], [9.658, 3.0, 8.646], [2.979, 3.56, 10.723], [2.437, 2.69, 6.212], [1.406, 3.965, 15.224], [10.167, 6.987, 8.392], [7.445, 6.038, 11.372], [0.485, 4.247, 11.702], [7.736, 9.48, 12.114], [7.506, 3.908, 5.298], [2.906, 8.915, 10.24], [5.842, 0.233, 9.913], [3.308, 9.922, 7.516], [9.247, 2.903, 13.131], [5.055, 7.336, 6.354], [1.863, 10.096, 10.001], [9.053, 7.55, 9.448], [6.58, 5.617, 10.015], [9.442, 0.657, 11.573], [9.2, 9.103, 9.891], [2.036, 4.667, 11.481], [1.452, 8.335, 6.612], [1.031, 9.946, 8.612], [2.962, 7.301, 10.24], [2.452, 1.096, 9.983], [5.306, 8.948, 6.13], [1.992, 6.166, 10.903], [6.604, 7.229, 12.026], [5.923, 6.235, 5.488], [10.247, 4.506, 8.798], [1.723, 9.815, 7.191], [6.281, 4.722, 6.059], [6.855, 5.044, 7.549], [4.933, 3.802, 6.131], [8.547, 2.899, 7.467], [9.44, 5.187, 6.394], [0.447, 2.175, 8.061], [0.943, 2.064, 6.491], [4.836, 10.209, 7.088], [10.988, 7.689, 16.988], [10.117, 2.839, 11.766], [7.429, 8.034, 20.088], [2.218, 9.37, 19.123], [1.586, 6.718, 24.268], [1.58, 9.16, 24.33], [10.335, 2.772, 23.907], [3.331, 6.767, 22.31], [5.081, 6.717, 24.267], [3.332, 1.52, 22.326], [3.331, 8.013, 23.899], [1.743, 4.645, 17.138], [8.568, 6.118, 15.712], [10.332, 9.492, 22.517], [6.723, 1.0, 18.906], [6.834, 2.772, 23.908], [4.165, 8.413, 19.59], [6.829, 2.352, 20.213], [9.087, 3.598, 15.598], [3.178, 6.58, 20.107], [6.829, 6.771, 22.309], [3.488, 10.148, 16.153], [1.584, 5.355, 22.792], [3.332, 4.238, 22.51], [8.583, 9.16, 24.332], [1.583, 3.917, 24.326], [8.73, 10.425, 20.759], [10.332, 8.016, 23.9], [9.006, 2.646, 20.138], [10.361, 8.688, 15.9], [1.58, 7.896, 20.284], [7.012, 4.043, 19.038], [4.844, 2.942, 19.953], [10.422, 4.222, 20.098], [5.082, 10.606, 22.808], [1.768, 0.257, 20.756], [10.335, 6.768, 22.313], [6.735, 9.857, 13.806], [8.584, 10.608, 22.81], [6.834, 4.242, 22.513], [8.584, 1.475, 24.285], [3.333, 2.77, 23.908], [1.582, 10.607, 22.809], [10.336, 4.238, 22.508], [8.586, 5.354, 22.789], [1.586, 1.473, 24.284], [5.08, 9.158, 24.328], [10.321, 1.037, 20.186], [5.084, 1.472, 24.283], [4.964, 0.385, 20.75], [5.064, 5.731, 20.571], [8.789, 5.497, 20.626], [1.236, 2.639, 20.095], [6.834, 9.496, 22.52], [8.586, 3.917, 24.323], [6.833, 1.524, 22.326], [6.832, 8.014, 23.899], [6.543, 9.312, 17.917], [6.597, 0.579, 16.768], [1.264, 1.28, 16.489], [5.082, 5.354, 22.791], [3.331, 9.493, 22.517], [10.401, 4.445, 18.135], [10.333, 1.519, 22.327], [10.699, 9.965, 19.023], [8.581, 6.72, 24.263], [3.113, 5.604, 18.372], [3.212, 1.849, 20.2], [1.554, 5.295, 20.69], [3.184, 0.631, 18.575], [5.082, 3.915, 24.324], [8.18, 4.715, 17.053], [6.012, 9.443, 19.719], [6.957, 6.07, 19.923], [2.595, 4.791, 13.012], [7.087, 6.332, 17.955], [3.224, 2.117, 14.873], [3.741, 4.82, 15.9], [6.304, 9.426, 15.648], [9.9, 1.6, 15.332], [8.512, 0.802, 16.672], [4.968, 3.746, 13.699], [10.493, 7.357, 13.603], [9.781, 7.537, 18.074], [2.841, 3.04, 17.798], [9.766, 8.254, 20.202], [6.554, 4.016, 16.253], [7.865, 8.051, 16.615], [4.946, 1.865, 16.89], [10.538, 10.182, 13.8], [4.931, 3.99, 17.811], [6.996, 1.245, 14.462], [3.084, 1.229, 16.658], [7.195, 3.466, 14.059], [10.213, 5.322, 14.354], [8.385, 8.806, 14.482], [3.362, 3.868, 14.436]]}, "run_times": ["melt and quench of 2 cells with the learned potential PET-MAD, 64 runs (167 atoms): 2,083 to 6,681 s each on 4 vCPUs (AMD EPYC, Intel Xeon).", "r²SCAN relaxation, 128 runs (167 atoms): 107 to 625 s each on 16 vCPUs (AMD EPYC, Intel Xeon).", "HSE06 single point, 4 runs (167 atoms): 434 to 575 s each on 16 vCPUs (AMD EPYC)."]}